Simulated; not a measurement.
{"formula": "ZrCrPt6", "space_group": "P4/mmm", "property": "electric field gradients and quadrupole couplings", "method": {"name": "r²SCAN", "program": "dft", "known_error": "These runs use the DFT code's usual PAW data, as the ground state did."}, "notes": ["The gradients are for atoms at rest. Vzz is the tensor's principal value of largest size. A coupling is the size of eQVzz/h, for the isotope's tabulated quadrupole moment Q (Stone, IAEA, INDC(NDS)-0833, 2021). A site's number counts its element's sites in the structure's order.", "Spin–orbit coupling is left out, which can move the gradients at and beside Pt. In our tests it moved some heavy elements' by next to nothing, and Bi's in Bi₂Se₃ by over half.", "The gradients are those of the magnetic state, whose order, uneven filling of the orbitals or slight distortion can give a site a gradient or an asymmetry that the structure's symmetry forbids. Where it makes a site's atoms differ, the largest is given. An NQR line leaves out the hyperfine field of that order, which would split it.", "The remaining notes are on the crystal's structure and ground state.", "r²SCAN puts the magnetic metals Cr, Fe and Co too low in energy beside many of their compounds, so one that has been made can seem unstable, most of all where that element is among its competing phases.", "r²SCAN can give a metal moments that are too large, or that the real one lacks, and can choose the wrong order."], "caution": "Some of these results are doubtful; see the notes after them.", "structure": {"cell": {"a": 3.965, "c": 7.939}, "sites": [["Zr", "1a", 0, 0, 0], ["Cr", "1b", 0, 0, 0.5], ["Pt", "1c", 0.5, 0.5, 0], ["Pt", "1d", 0.5, 0.5, 0.5], ["Pt", "4i", 0, 0.5, 0.2537]], "relaxed_in": "r²SCAN", "starting_structure": "a calculated one from the Alexandria database"}, "values": {"sites": {"Zr": {"Vzz_1e21_V_per_m2": -0.96, "asymmetry": 0.0, "isotope": "91Zr", "quadrupole_coupling_size_MHz": 4.08, "highest_NQR_line_MHz": 1.22}, "Cr": {"Vzz_1e21_V_per_m2": -2.14, "asymmetry": 0.0, "isotope": "53Cr", "quadrupole_coupling_size_MHz": 7.75, "highest_NQR_line_MHz": 3.88}, "Pt1": {"Vzz_1e21_V_per_m2": -11.0, "asymmetry": 0.0, "Vzz_axis": "along c"}, "Pt2": {"Vzz_1e21_V_per_m2": -1.36, "asymmetry": 0.0, "Vzz_axis": "along c"}, "Pt3": {"Vzz_1e21_V_per_m2": -4.29, "asymmetry": 0.36, "Vzz_axis": "at right angles to c"}}}, "ground_state": {"method": "r²SCAN", "program": "dft", "energy_above_hull_meV_per_atom": 9, "magnetic_order": "antiferromagnetic", "kind_of_order_is_decided_in_this_method": false}, "notes_on_the_results": {"notes": ["At Pt2, a coarser mesh of k-points changes the gradient by 15%.", "At Pt3, a coarser mesh of k-points changes the gradient by 5%.", "By Löwdin's projections in the DFT code, Pt1's d orbitals hold 8.96 electrons, and dxy + dx²−y² − (dxz + dyz)/2 − dz² is +0.02, with z along the axis of Vzz; Pt2's d orbitals hold 8.98 electrons, and dxy + dx²−y² − (dxz + dyz)/2 − dz² is +0.06, with z along the axis of Vzz; Pt3's d orbitals hold 8.97 electrons, and dxy + dx²−y² − (dxz + dyz)/2 − dz² is +0.05, with z along the axis of Vzz. These counts move charge from anions to cations, so they compare only between sites with like neighbours, and to about 0.03 electron. A positive imbalance makes Vzz more positive, but uneven p orbitals, which aren't counted, often outweigh it.", "The gradient at Pt1, Pt2 and Pt3 is what is left of large parts that cancel.", "At Zr and Cr, a coarser mesh of k-points may change the gradient by up to a quarter, or by 0.04 × 10²¹ V/m² where it is small.", "We haven't compared a gradient at Pt1, Pt2 and Pt3 with measurement, so the known error doesn't cover it.", "The remaining notes are on the crystal's structure and ground state.", "The magnetic order is undecided, since the lowest states are too close to rank with confidence."]}, "run_times": {"this_property": ["r²SCAN single point with electric field gradients (16 atoms, 768 k-points, spin-polarised): 3.0 min on 16 vCPUs (Intel Xeon).", "r²SCAN single point with electric field gradients on a coarser k-mesh as a check (16 atoms, 392 k-points, spin-polarised): 4.6 min on 4 vCPUs (Intel Xeon).", "r²SCAN single point (16 atoms, 392 k-points, spin-polarised): 43 s on 16 vCPUs (AMD EPYC).", "Together these used 77 vCPU-minutes."]}}